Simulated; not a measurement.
{"formula": "Ti2N", "space_group": "P4_2/mnm", "property": "a calculation that gave no result", "of": {"calculation": "a core-hole calculation", "settings": {"element": "Ti", "functional": "hse06"}}, "method": {"name": "a core-hole calculation in HSE06, for the crystal as relaxed in r²SCAN", "program": "dft"}, "structure": {"cell": {"a": 4.935, "c": 3.022}, "sites": [["Ti", "4f", 0.2968, 0.2968, 0], ["N", "2a", 0, 0, 0]], "relaxed_in": "r²SCAN", "starting_structure": "a measured one from the Crystallography Open Database"}, "ground_state": {"method": "r²SCAN", "program": "dft", "energy_above_hull_meV_per_atom": 0, "magnetic_order": "none"}, "notes_on_the_results": {"notes": ["The DFT code gave no binding energy, since with the hole the supercell's moments or occupations changed by more than it allows for a hole."]}, "run_times": {"this_calculation": ["HSE06 single point (6 atoms, 600 k-points): 63 s on 16 vCPUs (AMD EPYC).", "HSE06 ΔSCF core-level binding energy from a ground state and a spin-polarised core-hole run, with its final state rejected (48 atoms, 75 k-points): 78 min on 32 vCPUs (Intel Xeon).", "Together these used 42 vCPU-hours."]}}